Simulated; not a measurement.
{"formula": "SrLaAgTeS2", "space_group": "Cmcm", "property": "lattice thermal conductivity", "of": {"temperature_K": 300}, "method": {"name": "harmonic phonons by finite displacements in r²SCAN+rVV10", "program": "Our DFT code for the forces and phonopy 4.13 for the interpolation, with our own scripts for the force constants and sums", "known_error": "In our tests of r²SCAN, 11 of 136 crystals with a measured structure had an imaginary mode, and in 7 crystals whose lowest mode was at 20i to 73i cm⁻¹, VASP's lay within 9 cm⁻¹ of it."}, "notes": ["Wavevectors q are in the reciprocal axes of the conventional cell. After ≡ comes the shortest equivalent one.", "The values leave out spin–orbit coupling.", "The remaining notes are on the crystal's structure and ground state.", "r²SCAN+rVV10 puts Cu's and Ag's filled d levels too high, so such a compound's gap is typically 0.6 to 1.1 eV too narrow, and can close."], "structure": {"cell": {"a": 4.2, "b": 14.276, "c": 11.504}, "sites": [["Ag", "4c", 0, 0.4872, 0.25], ["Sr", "4c", 0, 0.7898, 0.25], ["La", "4a", 0, 0, 0], ["Te", "4c", 0, 0.1123, 0.25], ["S", "8f", 0, 0.3748, 0.0802]], "relaxed_in": "r²SCAN+rVV10", "starting_structure": "a calculated one from the Open Quantum Materials Database"}, "values": {"conductivity_W_per_m_K": null}, "ground_state": {"method": "r²SCAN+rVV10", "program": "our DFT code", "energy_above_hull_meV_per_atom": 128, "magnetic_order": "none"}, "notes_on_the_results": {"notes": ["No conductivity was calculated, since the Boltzmann equation needs every phonon to be real.", "There are imaginary modes at 1 of the 6 wavevectors that were calculated. The lowest calculated mode is 18i cm⁻¹ at the zone-boundary point q = (1, 0, 0) ≡ (0, 1, 0). It has 25% of its kinetic energy on La, 22% on Sr, 21% on Te, 19% on Ag and 13% on S, and moves the atoms mostly along c. Sr moves furthest. So the crystal would probably distort at 0 K, unless zero-point motion prevents it. Heat can make such a structure stable, which harmonic phonons can't show."]}, "run_times": {"this_property": ["Our DFT code, r²SCAN+rVV10 single point (12 atoms, 96 k-points): 42 s on 4 vCPUs (Intel Xeon).", "Our DFT code, r²SCAN+rVV10 single point, 56 runs: from 10 s (12 atoms, 96 k-points) to 1.9 min (24 atoms, 48 k-points) on 16 vCPUs, summing to 34 min.", "Our DFT code, r²SCAN DFPT permittivity and Born charges with their ground state (12 atoms, 80 k-points, 240-point k-mesh for the density and further k-points of its own for the field's response): 3.3 min on 16 vCPUs (Intel Xeon).", "phonopy, phonon spectrum and thermal properties from given force constants (12 atoms): 2 s on 4 vCPUs (AMD EPYC).", "phonopy, phonon density of states from given force constants (12 atoms): 2 s on 4 vCPUs (AMD EPYC).", "Together these used 10 vCPU-hours."]}}